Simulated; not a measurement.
{"formula": "ZrTi3Zn", "space_group": "Cmcm", "property": "Bader charges", "method": {"name": "r²SCAN, with Bader's analysis of the density", "program": "our DFT code", "known_error": "In our tests on over 100 crystals, our DFT code's and VASP's mean charges of an element differed by 0.01 e in the median, and by about 0.3 e at most, in perchlorates, where our DFT code's match a calculation with all the electrons."}, "notes": ["Sites are numbered by element in the order of the structure's list, and are given only where an element's atoms differ by 0.05 e or more.", "A Bader charge is not an oxidation state: in a salt it's usually smaller, and in an alloy it also counts how the atoms share the space.", "Our own script averages the atoms' charges, and gives any maximum of the density on a bond between two like atoms of a non-metal or metalloid to those atoms.", "Electrons between the atoms, as in an electride, count as an atom's unless the density has a maximum there."], "caution": "The crystal's structure or ground state is in some doubt; see the notes after the results.", "values": {"mean_charges_e": {"Zr": 0.68, "Ti": 0.31, "Zn": -1.61}, "charges_of_unlike_sites_e": {"Ti1": 0.55, "Ti2": 0.19}, "mean_basin_volumes_Å3": {"Zr": 18.5, "Ti": 16.1, "Zn": 22.6}}, "structure": {"cell": {"a": 4.57, "b": 13.763, "c": 5.686}, "sites": [["Zr", "4c", 0, 0.2002, 0.25], ["Ti", "4c", 0, 0.9903, 0.25], ["Ti", "8f", 0, 0.4039, 0.5134], ["Zn", "4c", 0, 0.802, 0.25]], "relaxed_in": "r²SCAN", "starting_structure": "a calculated one from the Alexandria database"}, "ground_state": {"method": "r²SCAN", "program": "our DFT code", "energy_above_hull_meV_per_atom": 48, "magnetic_order": "ferrimagnetic"}, "notes_on_the_results": {"notes": ["The remaining notes are on the crystal's structure and ground state.", "DFT often gives a metal weak moments that the real one lacks, so this one's may not be real."]}, "run_times": {"this_property": ["Our DFT code, r²SCAN single point with Bader charges (10 atoms, 480 k-points, spin-polarised): 36 s on 16 vCPUs (AMD EPYC)."]}}